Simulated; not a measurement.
{"formula": "Y2MgNi4Ga3", "space_group": "P-4m2", "property": "magnetic ground state among collinear orders", "method": {"name": "r²SCAN", "program": "dft", "known_error": "On metals of V to Ni other than oxides and halides in our tests, it told rightly whether a magnet has a net moment or is an antiferromagnet in 82 of 96, made strong magnets' net moments 14% too large on average, and gave moments to 13 of 22 that have no magnetic order. Its competing phases and elements may have used any of our builds. Put on one zero, their energies agreed within 0.13 meV per atom in nine of ten, but about one magnetic run in fifty ended in another state."}, "notes": ["The moments are spins alone, and a site's is that within a sphere whose radius is about 0.4 of its atom's shortest bond.", "A label such as Ni1 counts that element's sites, in the structure's order.", "Plain r²SCAN's moments in the antiferromagnetic metals that we tested were about right where the measured ones are large, but 1 to 2 μB too high where those are about 2 μB or less. Plain r²SCAN also gives moments, small or large, to many metals that have no magnetic order."], "caution": "Some of these results are doubtful; see the notes after them.", "values": {"magnetic_order": "antiferromagnetic", "kind_of_order_is_decided_in_this_method": false, "net_moment_μB_per_formula_unit": 0.0, "site_moments_μB": {"Ni1": [0.3, -0.3], "Ni2": [0.3, -0.3]}, "list_of_orders": [{"order": "parallel spins", "energy_meV_per_magnetic_atom": 0}, {"order": "the ground state's order (spins opposed in all of the Ni1–Ni1 pairs at 10.40 Å)", "energy_meV_per_magnetic_atom": 1.2}, {"order": "no moments", "energy_meV_per_magnetic_atom": 8.9}]}, "structure": {"cell": {"a": 3.976, "c": 10.405}, "sites": [["Y", "2g", 0, 0.5, 0.2593], ["Mg", "1a", 0, 0, 0], ["Ni", "1c", 0.5, 0.5, 0.5], ["Ni", "1d", 0, 0, 0.5], ["Ni", "2g", 0, 0.5, 0.8514], ["Ga", "1b", 0.5, 0.5, 0], ["Ga", "2g", 0, 0.5, 0.6239]], "relaxed_in": "r²SCAN", "starting_structure": "a calculated one from the Alexandria database"}, "ground_state": {"method": "r²SCAN", "program": "dft", "energy_above_hull_meV_per_atom": 50}, "notes_on_the_results": {"notes": ["By their coarse meshes of k-points, the list's energies can be several meV off.", "The magnetic order is undecided, since the lowest states are too close to rank with confidence. One of them has a net moment of 0.5 μB per formula unit, and the values are for another. Spins are parallel out to 10.14 Å, and opposed in all of the Ni1–Ni1 pairs at 10.40 Å and in all of the Ni2–Ni2 pairs at 10.40 Å. The spins form alternating (001) layers, 10.4 Å apart. DFT often gives a metal weak moments that the real one lacks, so this one's may not be real.", "This is the lowest state found from ten collinear starts. The list's distances and energies, per magnetic atom, are from rougher runs with fewer k-points, on the structure relaxed from parallel spins. With the full k-points, and relaxed only where that promised a gain, this state lies 0.5 meV per magnetic atom below parallel spins. Relaxing this order promised next to no gain, so its structure is the one to which the parallel start relaxed. The atoms that count as magnetic here are half of the Ni."]}}